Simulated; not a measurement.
{"film": "amorphous Al–Sn–Zn oxide (Al:Sn:Zn = 1:2:4)", "defect": "one added H", "method": "Plane-wave PAW DFT in our DFT code, at the one k-point (¼, ¼, ¼) and at the film's own fixed lattice. r²SCAN found the structures, with the middle of a smooth cutoff at 330 eV in the searches and then at 540 eV. HSE06, DD-PBE0 and HISS are single points at those structures, at 510 eV. DD-PBE0 has 1/ε∞ = 0.287 of exact exchange, by the film's calculated ε∞, and HISS is a double range-separated hybrid. An even number of electrons was relaxed without spin, and then tested for a lower magnetic state in r²SCAN, but in the hybrids only at saddles with a narrow gap. \"HSE06, relaxed\" is no single point, but has each structure converged again in HSE06. At each charge DFT relaxed starting structures about the site, and for a full shell that stayed there a learned potential proposed more. The lowest form at the site was taken, which needn't be the lowest in the cell. Where hops were searched, it then settled, step by step, into any lower minimum that it reaches with its electrons kept, either over less than 0.2 eV or, if that minimum is no hop away, by a way no higher than its lowest hop. Values are for the settled form unless they say otherwise. H was searched throughout one sphere, of radius 3.5 Å about an O, so its forms lie at different places. At +1 it's a hydroxyl. At −1 it was searched as H⁻ on metal, and separately as a hydroxyl beside two electrons that metals trap within 4.2 Å of the H, and a level takes the lower of those in each method unless it says otherwise. That second search mostly began by drawing two metals together as the O between them made way, or by making room for a lone pair on any Sn, Sb or Ge. It had no learned potential, hops or settling, so how fast its form arises is unknown, and charge 0 wasn't started from it. A formation energy has the Fermi level at the conduction edge, counts O from ½O₂ and H from ½H₂ at rest, and has Kumagai and Oba's correction for a charge's images. A level (q/q′) is the Fermi level at which those charges tie. Levels are counted from the same method's conduction edge in the perfect cell, with its atoms at rest, so a negative one is in the gap and a positive one in the band. A hop moves an O or H by over 1.5 Å to another site, or changes what an H is bonded to. It keeps any trapped electrons at every minimum and saddle on its way, and in r²SCAN has a barrier back of at least 0.15 eV. Its barrier is r²SCAN's highest saddle over the start, with no zero-point energy or correction for images. Where it has several, those within 0.1 eV of that one were tested too, and some lower ones, as where its prefactor is large. Its rate adds the waiting time over any of them that lengthens the wait by a quarter or more in some method. An untested one may still be the slowest. A rate is along that one way, and counts no time in any minimum but the start. A hop's end may fall further. A single hop may be undone, so these aren't the activation energies of diffusion. Rates are from harmonic transition-state theory with quantum modes and no thermal expansion, times Skodje and Truhlar's tunnelling factor for a parabolic barrier. A prefactor is one saddle's rate divided by exp(−barrier/kT), so it includes the zero-point energy, which the barrier leaves out. Every method's rate has r²SCAN's prefactor, in which any other mode within 15 cm⁻¹ of zero counts as 15. A site that has no such form, as one that traps nothing, has no value. A hop is a site's lowest of its sort in r²SCAN, even where the defect would sooner ionise. A site has no value where none of that sort was converged, and may have none where its search suggests a lower one, so those that have one needn't be typical. Nor has it one in a method in which the hop is shallow, with a filled level at its start or a counted saddle over the conduction edge or within 0.3 eV of it. Two sites of a cell that give the same values, as where they lead to one form, count once. Each quantity is over the sites that have it in all the methods shown, and a method that lacks over a fifth of its sites isn't shown. Sites are grouped by the metals about the vacant site, the hydroxyl's O or the hydride, and for a level about the O that was taken out.", "film's_making": "The film is modelled by 6 cubic and periodic cells of 165 atoms, with no surface and no hydrogen of their own. They're fully oxidised (Al at +3, Sn at +4, Zn at +2), so no cation dopes them, and they have no carriers. A learned potential cooled each from a melt, at 30 K/ps from 1,900 to 700 K, at no pressure. Its cations began mixed at random, and cells so small can't show whether they would separate. r²SCAN relaxed the cells to zero pressure, though a cube keeps a shear stress, mostly of 1 to 2 GPa, and aged them: it put a vacancy (neutral, and +2) or a proton at each O, or a hydride beside each metal atom, relaxed, undid that and relaxed again, and kept forms that were over 0.04 eV lower with no O–O or metal–metal bond. A wider search can still find lower ones. A sputtered or ALD film isn't made so, and its structure may differ.", "known_errors": {"levels": "A random sample of defects was repeated, across some tens of amorphous oxides of In or Sn with various other cations. At the same structures, 34 r²SCAN levels differed in VASP by 0.03 eV, and 70 formation energies by 0.05 (root mean squares; 2 and 4% of the gap). From each method's conduction edge, 136 levels lay on average 0.53 eV higher in r²SCAN than in the RPA with G₀W₀'s edge, and 0.38 higher in HSE06 (20 and 14% of G₀W₀'s gap). DD-PBE0's and HISS's differed from the RPA's by 2 and 4% of it (root mean squares), though their gaps are 19 and 23% wider. None of those was a one-electron level, or that of a hydroxyl's own search. At 16 sites in ten oxides with other cations than In, Ga and Zn, about 50% more starts were added to r²SCAN's search for a hydroxyl at −1. Fourteen kept their energy within 0.05 eV. One came out 0.09 eV higher, and one 0.74 lower, which lowers its level by about a third of r²SCAN's gap. The following tests are of the same methods in amorphous In–Ga–Zn oxides. At 34 sites r²SCAN's search was repeated with twice the effort and another seed. Of their 60 forms, 49 kept their energy within 0.05 eV. Seven came out lower, by up to 0.4 eV (about 30% of r²SCAN's gap), and four higher, by up to 0.75. Forms in five compositions were relaxed again in cells eight times as large, in r²SCAN at the lower cutoff and with no new search. Some bare vacancies then gave their electrons to the band, and fell by 0.4 to 1.5 eV (30% of r²SCAN's gap or more), so the small cell can hold forms that a film wouldn't. They were all three neutral ones whose filled level lay within 0.3 eV of the conduction edge, three of 13 from there to 0.7, and seven of nine at +1 within 0.6, but none of 13 deeper forms. With electrons kept at the defect, 39 levels moved by 0.05 eV (root mean square; 4% of that gap), and 81 formation energies by 0.06, but 20 others, in which more than five atoms move over 0.5 Å, by 0.18 (15%). Those tests were made before the hydroxyl was searched at −1. With about twice the starts its energy stayed within 0.05 eV at 17 of 24 sites, fell at six, by up to 0.3 eV (about 25% of r²SCAN's gap), and rose at one, by 0.4. A site then also starts from the whole cell's other minima, which lowered about one in eight, by a median of 0.3 eV and up to 1.2. Others may be missed by as much. In cells eight times as large, 20 forms with two electrons trapped beside one H were relaxed again too. Five of the nine whose filled level lay over r²SCAN's conduction edge or within 0.3 eV of it gave them to the band, but none of 11 deeper ones. With their electrons kept, their levels moved by 0.05 eV (root mean square; 3% of r²SCAN's gap). With the hydroxyl, 13 r²SCAN levels differed in VASP by 0.02 eV (2% of the gap), and 11 lay on average 0.57 eV over the RPA's, HSE06's 0.36 over, DD-PBE0's 0.04 under and HISS's 0.06 over (19, 12, 1 and 2% of G₀W₀'s gap). The correction for images puts its whole charge at the H, which by a model of two point charges lowers its level by about 0.02 eV.", "hops": "A random sample of defects was repeated, across some tens of amorphous oxides of In or Sn with various other cations. At the same structures, 55 r²SCAN barriers differed in VASP by 0.04 eV (root mean square; 5% of their mean). Against the RPA at the same structures, 227 barriers differed by 14% of their mean in r²SCAN, 8% in HSE06, 7% in DD-PBE0 and 18% in HISS (root mean squares). On average r²SCAN's were 7% lower, and HISS's 7% higher. The following tests are of the same methods in amorphous In–Ga–Zn oxides, and not in this film. At 34 sites r²SCAN's search was repeated with twice the effort and another seed. Of their 50 lowest barriers, 37 stayed within 0.05 eV. The rest moved by a median of 24%, and three several-fold, mostly as the defect began in another form. At the full cutoff and with opposite finite differences, 12 hops' r²SCAN prefactors moved by 0.08 of a decade (root mean square; 20%), but the harmonic approximation itself wasn't tested. Converged again in cells eight times as large, in r²SCAN at the lower cutoff, 61 barriers moved by 0.10 eV (root mean square; 12% of their mean), and most where the defect rearranges the film widely. Nine more had saddles whose filled level lay over r²SCAN's conduction edge or within 0.3 eV of it, and at least four of those ionised. Even with their electrons kept at the defect, the nine fell by 25% on average (17% in HSE06 at those structures), and two by over 75%. "}, "lab_check": {"levels": "Nothing that this method gives for defects in this film has been checked against measurements. Against six measured amorphous oxides with Sn or Mg, HSE06's gaps were on average 31% too narrow, and HISS's and DD-PBE0's 12 and 15% off (root mean squares). What follows is of the same method in oxides of In, Ga and Zn alone. We found no measured thermodynamic level or formation energy of this defect in an amorphous film, so those and their trends with composition are unchecked. r²SCAN and HSE06 make H a shallow donor in crystalline ZnO, In₂O₃ and β-Ga₂O₃, as H or muonium is observed to be, while DD-PBE0 and HISS put its (+1/−1) level 0.3 eV under β-Ga₂O₃'s conduction edge. In dense amorphous InGaZnO₄ each method makes the lowest H⁺ stabler than the lowest H⁻ up to the conduction edge, in all eight cells, and in HSE06 no neutral atom was stable at any of 58 sites, as measured carriers and muons imply. A hydroxyl beside two trapped electrons, which was searched after that check, is stabler than the cell's lowest H⁺ at the edge in one of them in DD-PBE0 and HISS, and in none in r²SCAN or HSE06. With no bar set, H⁻'s filled level there (at the 50 or so sites where it stood out from the valence band) was on average 27% shallower in HSE06 than a measured state that grows with H but may be OH's, and 3 to 6% deeper in HISS and DD-PBE0. Five of hydrogen's harmonic wavenumbers in crystalline ZnO and In₂O₃ were 5.3% from measured ones in r²SCAN (root mean square, with the stretches' anharmonicity taken out), which just misses our bar of 5%. HSE06's gap of amorphous InGaZnO₄ is 21% under measured ones, and DD-PBE0's and HISS's are 8 to 9% over.", "hops": "Nothing that this method gives for defects in this film has been checked against measurements. Against six measured amorphous oxides with Sn or Mg, HSE06's gaps were on average 31% too narrow, and HISS's and DD-PBE0's 12 and 15% off (root mean squares). What follows is of the same method in oxides of In, Ga and Zn alone. We found no measurement of single hops in a film, or of H⁻'s, so only H⁺'s long-range diffusion was tested. For H⁺ in crystalline In₂O₃, HSE06's diffusivity at 450 °C was 6 times the measured one, within our bar of 30 times, but its activation energy was 44% (0.21 eV) too high, which misses our bar of 25%. In amorphous InGaZnO₄, HSE06's diffusivity (a geometric mean of eight cells) was off from four measured ones by a factor of 12 (from the logarithms' root mean square), within the bar of 30, being about 12 times too low at 100 °C and 19 times too high at 400. Its activation energy was 54% (0.44 eV) over the slope through those four, which misses the bar of 25%, and the other methods' were 46 to 68% over. The search was widened after the first comparison, in which HSE06 had a factor of 14 and 61%. The four are from one study, by way of a later paper's figure, of films rich in H whose ratio we took to be 1:1:1, and don't lie on one line: deuterium's slope up to 200 °C is 0.89 eV, and H's from 300 °C is 1.29. In crystalline ZnO, where we set no bar as measured slopes disagree, HSE06's diffusivity at 300 °C was about 85 times two measured ones, which traps may lower. Models of films' anneals and transistors' drift that were built on like calculations have missed their tests against measurements."}, "density_g/cm³": 5.56, "sites": "12 in 6 cells, each chosen at random, apart from its cell's others", "mean_gap_eV": {"r²SCAN": 1.53, "HSE06": 2.68, "DD-PBE0": 3.75, "HISS": 3.6, "HSE06, relaxed": 2.73}, "sites_that_trap_no_further_electrons_in_r²SCAN,_which_alone_searched_them": 0, "other_sites_by_their_stable_charge_at_the_conduction_edge,_before_any_hop": {"r²SCAN": {"+1": 12}, "HSE06": {"+1": 10, "−1": 2}, "DD-PBE0": {"−1": 11, "+1": 1}, "HISS": {"−1": 9, "+1": 3}, "HSE06, relaxed": {"+1": 10, "−1": 2}}, "sites_whose_lowest_way_out_found_in_r²SCAN_is_to_ionise,_by_charge": {"−1": 1}, "the level (+1/−1) from the conduction edge, in eV": {"sites": 12, "mean": {"r²SCAN": 0.43, "HSE06": 0.22, "DD-PBE0": -0.22, "HISS": -0.09, "HSE06, relaxed": 0.17}, "standard_deviation": {"HSE06": 0.15, "DD-PBE0": 0.16, "HISS": 0.2, "HSE06, relaxed": 0.15}, "least": {"r²SCAN": 0.15, "HSE06": -0.06, "DD-PBE0": -0.52, "HISS": -0.47}, "most": {"r²SCAN": 0.58, "HSE06": 0.43, "DD-PBE0": 0.01, "HISS": 0.22}}, "the level (+1/−1) from the conduction edge once each charge has made the most downhill of its lowest few hops, if any, in eV": {"sites": 12, "mean": {"r²SCAN": 0.41, "HSE06": 0.2, "DD-PBE0": -0.24, "HISS": -0.11, "HSE06, relaxed": 0.15}, "standard_deviation": {"r²SCAN": 0.15, "HSE06": 0.18, "DD-PBE0": 0.19, "HISS": 0.23, "HSE06, relaxed": 0.18}, "least": {"r²SCAN": 0.15, "HSE06": -0.06, "DD-PBE0": -0.52, "HISS": -0.47}, "most": {"r²SCAN": 0.66, "HSE06": 0.47, "DD-PBE0": 0.05, "HISS": 0.23, "HSE06, relaxed": 0.42}}, "the formation energy at charge +1, in eV": {"sites": 12, "mean": {"r²SCAN": -0.72, "HSE06": -0.54, "DD-PBE0": -0.12, "HISS": -0.26, "HSE06, relaxed": -0.49}, "standard_deviation": {"r²SCAN": 0.28, "HSE06": 0.3, "DD-PBE0": 0.3, "HISS": 0.35, "HSE06, relaxed": 0.3}, "least": {"r²SCAN": -1.31, "HSE06": -1.2, "DD-PBE0": -0.79, "HISS": -1.0, "HSE06, relaxed": -1.14}, "most": {"r²SCAN": -0.29, "HSE06": -0.11, "DD-PBE0": 0.33, "HISS": 0.24, "HSE06, relaxed": -0.06}, "HSE06's_mean_by_the_metals": {"Sn2Zn": "-0.40 at 3 sites", "SnZn2": "-0.51 at 5 sites"}}, "the formation energy at charge −1, in eV": {"sites": 12, "mean": {"r²SCAN": 0.15, "HSE06": -0.1, "DD-PBE0": -0.55, "HISS": -0.43, "HSE06, relaxed": -0.16}, "standard_deviation": {"r²SCAN": 0.28, "HSE06": 0.31, "DD-PBE0": 0.34, "HISS": 0.45, "HSE06, relaxed": 0.31}, "least": {"r²SCAN": -0.42, "HSE06": -0.8, "DD-PBE0": -1.31, "HISS": -1.49, "HSE06, relaxed": -0.86}, "most": {"r²SCAN": 0.5, "HSE06": 0.21, "DD-PBE0": -0.2, "HISS": 0.0, "HSE06, relaxed": 0.15}}, "the highest filled Kohn–Sham level with over 8% on H, where that is near or over the valence edge, at charge −1, from the conduction edge, in eV": {"sites": 10, "mean": {"HSE06": -2.26, "DD-PBE0": -3.3, "HISS": -3.1, "HSE06, relaxed": -2.33}, "standard_deviation": {"HSE06": 0.31, "DD-PBE0": 0.32, "HISS": 0.35, "HSE06, relaxed": 0.3}, "least": {"HSE06": -2.65, "DD-PBE0": -3.71, "HISS": -3.54, "HSE06, relaxed": -2.71}, "most": {"HSE06": -1.49, "DD-PBE0": -2.51, "HISS": -2.23, "HSE06, relaxed": -1.59}, "HSE06's_mean_by_the_metals": {"Sn": "-2.42 at 3 sites", "Zn2": "-2.15 at 5 sites"}, "note": "It leaves out any site whose level is buried in the valence band in one of these methods, and so may be too shallow."}, "the trapped electrons' Kohn–Sham level, where it's the highest filled one, at charge −1, from the conduction edge, in eV": {"sites": 11, "mean": {"r²SCAN": -0.82, "HSE06": -1.54, "DD-PBE0": -2.5, "HISS": -2.14, "HSE06, relaxed": -1.59}, "standard_deviation": {"r²SCAN": 0.25, "HSE06": 0.28, "DD-PBE0": 0.29, "HISS": 0.31, "HSE06, relaxed": 0.26}, "least": {"r²SCAN": -1.18, "HSE06": -1.98, "DD-PBE0": -2.96, "HISS": -2.61, "HSE06, relaxed": -2.03}, "most": {"r²SCAN": -0.47, "HSE06": -1.12, "DD-PBE0": -2.07, "HISS": -1.67, "HSE06, relaxed": -1.23}, "note": "It leaves out any site whose level is buried in the valence band in one of these methods, and so may be too shallow."}, "the level (+1/−1) from the conduction edge with H⁻ alone at −1, in eV": {"sites": 12, "mean": {"r²SCAN": 0.81, "HSE06": 0.65, "DD-PBE0": 0.21, "HISS": 0.31, "HSE06, relaxed": 0.6}, "standard_deviation": {"r²SCAN": 0.21, "HSE06": 0.22, "DD-PBE0": 0.22, "HISS": 0.22, "HSE06, relaxed": 0.22}, "least": {"r²SCAN": 0.55, "HSE06": 0.36, "DD-PBE0": -0.1, "HISS": -0.01, "HSE06, relaxed": 0.31}, "most": {"r²SCAN": 1.23, "HSE06": 1.09, "DD-PBE0": 0.64, "HISS": 0.74, "HSE06, relaxed": 1.05}}, "the formation energy at charge −1 with H⁻ alone, in eV": {"sites": 12, "mean": {"r²SCAN": 0.91, "HSE06": 0.77, "DD-PBE0": 0.3, "HISS": 0.36, "HSE06, relaxed": 0.72}, "standard_deviation": {"HSE06": 0.4, "DD-PBE0": 0.4, "HISS": 0.41, "HSE06, relaxed": 0.4}, "least": {"HSE06": 0.27, "DD-PBE0": -0.21, "HISS": -0.19, "HSE06, relaxed": 0.21}, "most": {"r²SCAN": 1.61, "HSE06": 1.48, "DD-PBE0": 1.0, "HISS": 1.03, "HSE06, relaxed": 1.44}, "HSE06's_mean_by_the_metals": {"Sn": "0.47 at 3 sites", "SnZn": "0.88 at 4 sites", "Zn2": "0.85 at 5 sites"}}, "the energy at charge −1 of the hydroxyl beside trapped electrons, over H⁻'s, in eV": {"sites": 12, "mean": {"r²SCAN": -0.77, "HSE06": -0.87, "DD-PBE0": -0.85, "HISS": -0.8, "HSE06, relaxed": -0.87}, "standard_deviation": {"r²SCAN": 0.39, "HSE06": 0.36, "DD-PBE0": 0.36, "HISS": 0.4, "HSE06, relaxed": 0.37}, "least": {"r²SCAN": -1.53, "HSE06": -1.5, "DD-PBE0": -1.44, "HISS": -1.29, "HSE06, relaxed": -1.58}, "most": {"r²SCAN": -0.07, "HSE06": -0.24, "DD-PBE0": -0.22, "HISS": -0.11, "HSE06, relaxed": -0.25}}, "the barrier of the lowest hop found at charge −1 (H moves among the metals), in eV": {"sites": 11, "mean": {"r²SCAN": 0.68, "HSE06": 0.69, "DD-PBE0": 0.7, "HISS": 0.73, "HSE06, relaxed": 0.69}, "standard_deviation": {"r²SCAN": 0.35, "HSE06": 0.39, "DD-PBE0": 0.41, "HISS": 0.49, "HSE06, relaxed": 0.39}, "least": {"r²SCAN": 0.21, "HSE06": 0.07, "DD-PBE0": 0.03, "HSE06, relaxed": 0.09}, "most": {"r²SCAN": 1.19, "HSE06": 1.25, "DD-PBE0": 1.27, "HISS": 1.4, "HSE06, relaxed": 1.25}, "HSE06's_mean_by_the_metals": {"Sn": "0.70 at 3 sites", "SnZn": "0.54 at 4 sites", "Zn2": "0.82 at 4 sites"}, "note": "In r²SCAN the defect would probably ionise first at 1 of them."}, "log10 of the rate per second of the lowest hop found at charge −1 (H moves among the metals), at 100 °C": {"sites": 11, "mean": {"r²SCAN": 4.0, "HSE06": 3.9, "DD-PBE0": 3.7, "HISS": 3.2, "HSE06, relaxed": 3.8}, "standard_deviation": {"r²SCAN": 4.2, "HSE06": 4.7, "DD-PBE0": 5.0, "HISS": 5.7, "HSE06, relaxed": 4.6}, "note": "At 1 of the 12 sites the hop is too fast for the theory in some method, and the mean takes its formula's rate all the same, up to kT/h."}, "log10 of the rate per second of the lowest hop found at charge −1 (H moves among the metals), at 250 °C": {"sites": 11, "mean": {"r²SCAN": 6.6, "HSE06": 6.5, "DD-PBE0": 6.4, "HISS": 6.1, "HSE06, relaxed": 6.4}, "standard_deviation": {"r²SCAN": 2.9, "HSE06": 3.2, "DD-PBE0": 3.4, "HISS": 4.0, "HSE06, relaxed": 3.2}, "note": "At 1 of the 12 sites the hop is too fast for the theory in some method, and the mean takes its formula's rate all the same, up to kT/h."}, "log10 of the rate per second of the lowest hop found at charge −1 (H moves among the metals), at 400 °C": {"sites": 11, "mean": {"r²SCAN": 8.0, "HSE06": 7.9, "DD-PBE0": 7.8, "HISS": 7.6, "HSE06, relaxed": 7.9}, "standard_deviation": {"r²SCAN": 2.2, "HSE06": 2.4, "DD-PBE0": 2.5, "HISS": 3.0, "HSE06, relaxed": 2.4}, "note": "At 1 of the 12 sites the hop is too fast for the theory in some method, and the mean takes its formula's rate all the same, up to kT/h."}, "the barrier of the lowest hop found at charge −1 (from H on metal to a hydroxyl), in eV": {"sites": 8, "mean": {"HSE06": 0.93, "DD-PBE0": 0.98, "HISS": 1.13, "HSE06, relaxed": 0.93}, "standard_deviation": {"HSE06": 0.37, "HISS": 0.44, "HSE06, relaxed": 0.36}, "least": {"HSE06": 0.3, "DD-PBE0": 0.31, "HISS": 0.29, "HSE06, relaxed": 0.31}, "most": {"HSE06": 1.37, "DD-PBE0": 1.42, "HISS": 1.61, "HSE06, relaxed": 1.37}, "HSE06's_mean_by_the_metals": {"Sn": "0.78 at 3 sites", "SnZn": "0.85 at 3 sites"}, "note": "In r²SCAN the hop is shallow at 2 of them, where a larger cell would probably lower its barrier."}, "log10 of the rate per second of the lowest hop found at charge −1 (from H on metal to a hydroxyl), at 100 °C": {"sites": 8, "mean": {"HSE06": 1.6, "DD-PBE0": 0.9, "HISS": -1.1, "HSE06, relaxed": 1.6}, "standard_deviation": {"HSE06": 4.3, "DD-PBE0": 4.4, "HISS": 5.3, "HSE06, relaxed": 4.2}}, "log10 of the rate per second of the lowest hop found at charge −1 (from H on metal to a hydroxyl), at 250 °C": {"sites": 8, "mean": {"HSE06": 4.8, "DD-PBE0": 4.4, "HISS": 2.9, "HSE06, relaxed": 4.8}, "standard_deviation": {"HSE06": 3.0, "DD-PBE0": 3.1, "HISS": 3.8, "HSE06, relaxed": 3.0}}, "log10 of the rate per second of the lowest hop found at charge −1 (from H on metal to a hydroxyl), at 400 °C": {"sites": 8, "mean": {"HSE06": 6.7, "DD-PBE0": 6.3, "HISS": 5.2, "HSE06, relaxed": 6.7}, "standard_deviation": {"HSE06": 2.3, "DD-PBE0": 2.4, "HISS": 2.9, "HSE06, relaxed": 2.2}}, "the barrier of the lowest hop found at charge +1 (the proton moves to another O), in eV": {"sites": 11, "mean": {"r²SCAN": 0.6, "HSE06": 0.62, "DD-PBE0": 0.64, "HISS": 0.67, "HSE06, relaxed": 0.63}, "standard_deviation": {"r²SCAN": 0.25, "HSE06": 0.25, "DD-PBE0": 0.26, "HISS": 0.3, "HSE06, relaxed": 0.25}, "least": {"r²SCAN": 0.37, "HSE06": 0.33, "DD-PBE0": 0.34, "HISS": 0.28, "HSE06, relaxed": 0.33}, "most": {"r²SCAN": 1.14, "HSE06": 1.16, "DD-PBE0": 1.18, "HISS": 1.29, "HSE06, relaxed": 1.16}, "HSE06's_mean_by_the_metals": {"Sn2Zn": "0.53 at 3 sites", "SnZn2": "0.60 at 4 sites"}}, "log10 of the rate per second of the lowest hop found at charge +1 (the proton moves to another O), at 100 °C": {"sites": 11, "mean": {"r²SCAN": 5.7, "HSE06": 5.5, "DD-PBE0": 5.3, "HISS": 4.9, "HSE06, relaxed": 5.5}, "standard_deviation": {"r²SCAN": 3.1, "HSE06": 3.1, "DD-PBE0": 3.2, "HISS": 3.6, "HSE06, relaxed": 3.1}}, "log10 of the rate per second of the lowest hop found at charge +1 (the proton moves to another O), at 250 °C": {"sites": 11, "mean": {"r²SCAN": 7.7, "HSE06": 7.5, "DD-PBE0": 7.4, "HISS": 7.1, "HSE06, relaxed": 7.5}, "standard_deviation": {"r²SCAN": 2.1, "HSE06": 2.1, "DD-PBE0": 2.1, "HISS": 2.4, "HSE06, relaxed": 2.1}}, "log10 of the rate per second of the lowest hop found at charge +1 (the proton moves to another O), at 400 °C": {"sites": 11, "mean": {"r²SCAN": 8.8, "HSE06": 8.7, "DD-PBE0": 8.6, "HISS": 8.4, "HSE06, relaxed": 8.7}, "standard_deviation": {"r²SCAN": 1.6, "HSE06": 1.6, "DD-PBE0": 1.6, "HISS": 1.8, "HSE06, relaxed": 1.6}}}